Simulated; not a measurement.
{"material": "RuB₂ on AlGaSb₂(001)", "family": "metallic compounds on III–V and II–VI semiconductors", "design": {"semiconductor": "AlGaSb2", "face": "(001)", "contact": "RuB2"}, "name": "RuB₂ on AlGaSb₂(001)", "semiconductor": "AlGaSb2", "semiconductor_face": "(001)", "contact": "RuB2", "contact_structure": "relaxed from COD 1510818", "contact_space_group": "Pmmn", "spin": "none, so any magnetic order is left out", "terminating_element": null, "segregated_element": null, "method": "Periodic cells of alternating semiconductor and contact, each with two interfaces and its own orientation of the contact, which takes the strain. The learned potential PET-MAD chose each cell's endings and arrangement. Our DFT code then relaxed all but the semiconductor's middle in r²SCAN (PAW, 480 eV). A barrier joins r²SCAN's Fermi level to the bulk's HSE06 band edges through the electrostatic potential in that middle, with spin–orbit coupling in the valence edge. It and the interface energy are means of the cell's two interfaces. The interface energy is against the bulk semiconductor and the strained contact, whose strain energy is the learned potential's, at the chemical potentials given, which are in the middle of any range that is left free, and against the pure element for any added atoms. That with no reservoir has each cell at the potentials that favour it least, of those that the two crystals allow with the difference between the two mixed elements held as given. A relaxation has settled once its forces are under 0.12 eV/Å and the next step promises under 0.03 eV, or once they are under 0.35 eV/Å and two steps have gained under 0.03 eV.", "check_against_measurements": {"summary": "This method failed its comparison with measurements on such contacts. Against 47 published barriers of cleanly laid contacts on III–V crystals, nearly all pure metals and two on an antimony-covered face, it was 0.30 eV off (root mean square), and 0.19 eV too low on average. The difference between two contacts on one crystal was 0.22 eV off, which is worse than the 0.17 eV of predicting none, though the difference between two semiconductors under one metal did beat that. These compounds, the ordered alloys and interface energies are unchecked. So these values are this method's, and aren't known to be a real contact's.", "properties": {}}, "notes": ["every interface is clean and at 0 K; the search lets the outer 3 to 4 Å of each crystal mix, which for a reactive metal can take up most or all of the contact, as that may be only 11 Å thick", "the search is short and can miss the lowest arrangement, and the barriers have no image lowering or band bending", "the k-mesh is shifted to leave out the zone's centre, so states at a band's very edge aren't sampled; a negative barrier means that the Fermi level lies in the band, and its size is rough", "VASP supplied the band edges' small steps from the k-mesh to the true extrema, and the spin–orbit shift", "the two mixed elements' chemical potentials differ as the energies of formation of AlSb and GaSb do, or as nearly as the contact allows", "AlGaSb₂ is an ordered crystal, which stands for the alloy with equal parts", "a parent compound's calculated gap is 0.2 to 0.4 eV too narrow, so this crystal's is probably narrower than the real alloy's"], "caution": "Some of these results are doubtful; see the notes after them.", "electron_barrier_eV": 0.39, "hole_barrier_eV": 0.45, "hse06_band_gap_eV": 0.85, "interface_energy_J_per_m2": 1.06, "interface_energy_with_no_reservoir_J_per_m2": 1.48, "values_are": "means over the cells", "cells_without_a_result": 0, "barrier_standard_error_eV": 0.07, "barrier_standard_error_is": "from the 0.14 eV by which such a contact's cells usually scatter", "chemical_potentials_against_the_elements_eV": {"Al": -0.3, "Ga": -0.23, "Sb": -0.23, "Ru": -0.47, "B": -0.23}, "cells": [{"contact_face": "(101)", "contact_strains_percent": [5.0, -1.6], "area_angstrom2": 95.0, "formula": "Al27B80Ga21Ru48Sb40", "electron_barrier_eV": 0.46, "hole_barrier_eV": 0.39, "interface_energy_J_per_m2": 1.06, "rough_electron_barriers_at_the_semiconductors_upper_and_lower_faces_from_the_field_in_its_middle_eV": [0.56, 0.36], "k_mesh": [4, 4, 1], "largest_force_eV_per_angstrom": 0.047, "relaxation_settled": true, "thickest_mixed_layer_angstrom": 0.0, "contact_atoms": 128, "contact_atoms_over_3.6_angstrom_from_the_semiconductors": 69, "structure_from_the_learned_potential": {"lattice_angstrom": [[4.358, 8.716, 0.0], [-8.716, 4.358, 0.0], [0.407, 4.594, 38.389]], "species": ["Ru", "Ru", "Ru", "Ru", "Ru", "Ru", "Ru", "Ru", "B", "B", "B", "B", "B", "B", "B", "B", "B", "B", "B", "B", "B", "B", "B", "B", "Ru", "Ru", "Ru", "Ru", "Ru", "Ru", "Ru", "Ru", "Al", "Al", "Al", "Al", "Al", "Ga", "Al", "Sb", "Sb", "Sb", "Sb", "Sb", "Ga", "Ga", "Ga", "Ga", "Ga", "Sb", "Sb", "Sb", "Sb", "Sb", "Al", "Al", "Al", "Al", "Al", "Sb", "Sb", "Sb", "Sb", "Sb", "Ga", "Ga", "Ga", "Ga", "Ga", "Sb", "Sb", "Sb", "Sb", "Sb", "Al", "Al", "Al", "Al", "Al", "Sb", "Sb", "Sb", "Sb", "Sb", "Ga", "Ga", "Ga", "Ga", "Ga", "Sb", "Sb", "Sb", "Sb", "Sb", "Al", "Al", "Al", "Al", "Al", "Sb", "Sb", "Sb", "Sb", "Sb", "Ga", "Ga", "Ga", "Ga", "Ga", "Sb", "Sb", "Sb", "Sb", "Sb", "Al", "Al", "Al", "Al", "Al", "Al", "Ru", "Ru", "Ru", "Ru", "Ru", "Ru", "Ru", "Ru", "B", "B", "B", "B", "B", "B", "B", "B", "B", "B", "B", "B", "B", "B", "B", "B", "Ru", "Ru", "Ru", "Ru", "Ru", "Ru", "Ru", "Ru", "B", "B", "B", "B", "B", "B", "B", "B", "B", "B", "B", "B", "B", "B", "B", "B", "Ru", "Ru", "Ru", "Ru", "Ru", "Ru", "Ru", "Ru", "B", "B", "B", "B", "B", "B", "B", "B", "B", "B", "B", "B", "B", "B", "B", "B", "Ru", "Ru", "Ru", "Ru", "Ru", "Ru", "Ru", "Ru", "B", "B", "B", "B", "B", "B", "B", "B", "B", "B", "B", "B", "B", "B", "B", "B"], "cartesian_positions_angstrom": [[-2.889, 9.528, -14.501], [-5.066, 5.161, -14.5], [1.531, 7.312, -14.469], [-0.644, 2.963, -14.452], [2.007, 4.354, -14.069], [-0.148, 10.886, -14.046], [4.198, 8.706, -14.028], [-2.294, 6.489, -13.986], [0.498, 8.895, -13.377], [-2.535, 2.852, -13.364], [-0.304, 7.143, -13.355], [-1.628, 4.524, -13.33], [-6.895, 4.996, -13.322], [-6.073, 6.724, -13.315], [-3.841, 11.052, -13.292], [-4.725, 9.392, -13.284], [2.247, 8.604, -12.858], [-3.44, 8.174, -12.829], [-4.276, 6.409, -12.82], [-1.258, 1.632, -12.821], [1.033, 5.953, -12.789], [-2.052, 10.739, -12.797], [0.153, 4.184, -12.738], [-5.518, 3.728, -12.736], [-1.402, 8.699, -12.329], [-3.512, 4.475, -12.295], [3.028, 6.686, -12.105], [0.771, 2.158, -12.11], [-5.322, 7.976, -11.787], [-3.07, 12.324, -11.775], [1.198, 10.195, -11.756], [-0.862, 5.788, -11.736], [-5.756, 5.414, -11.152], [0.806, 7.765, -11.155], [-1.473, 3.33, -11.064], [-2.861, 7.055, -11.009], [3.422, 9.085, -11.009], [1.544, 4.989, -10.722], [-1.778, 10.408, -10.616], [-4.336, 10.969, -9.623], [0.385, 2.187, -9.317], [-4.006, 2.163, -9.203], [-0.248, 6.345, -9.092], [-4.556, 6.702, -9.089], [-4.339, 4.36, -7.708], [-4.388, 8.91, -7.698], [-0.026, -0.064, -7.795], [0.007, 4.215, -7.612], [0.014, 8.726, -7.697], [-6.537, 4.358, -6.152], [2.179, 4.358, -6.152], [2.179, 8.716, -6.152], [-2.179, 4.358, -6.152], [-2.179, 8.716, -6.152], [-2.179, 10.896, -4.608], [-6.537, 6.537, -4.608], [2.179, 6.537, -4.608], [-2.179, 2.179, -4.608], [-2.179, 6.537, -4.608], [-4.358, 2.179, -3.064], [-4.358, 6.537, -3.064], [-4.358, 10.896, -3.064], [0.0, 2.179, -3.064], [0.0, 6.537, -3.064], [-4.358, 4.358, -1.532], [-4.358, 8.716, -1.532], [0.0, 0.0, -1.532], [0.0, 4.358, -1.532], [0.0, 8.716, -1.532], [-6.537, 4.358, 0.0], [2.179, 4.358, 0.0], [2.179, 8.716, 0.0], [-2.179, 4.358, 0.0], [-2.179, 8.716, 0.0], [-2.179, 10.896, 1.544], [-6.537, 6.537, 1.544], [2.179, 6.537, 1.544], [-2.179, 2.179, 1.544], [-2.179, 6.537, 1.544], [-4.358, 2.179, 3.088], [-4.358, 6.537, 3.088], [-4.358, 10.896, 3.088], [0.0, 2.179, 3.088], [0.0, 6.537, 3.088], [-4.358, 4.358, 4.62], [-4.358, 8.716, 4.62], [0.0, 0.0, 4.62], [0.0, 4.358, 4.62], [0.0, 8.716, 4.62], [-6.537, 4.358, 6.152], [2.179, 4.358, 6.152], [2.179, 8.716, 6.152], [-2.179, 4.358, 6.152], [-2.179, 8.716, 6.152], [-2.187, 10.85, 7.659], [-6.618, 6.587, 7.698], [2.183, 6.538, 7.683], [-2.073, 2.182, 7.724], [-2.189, 6.533, 7.698], [-4.325, 2.165, 9.138], [-4.426, 6.535, 9.172], [-4.347, 10.867, 9.229], [0.01, 6.399, 9.242], [0.031, 2.223, 9.436], [-7.721, 4.283, 10.525], [-5.183, 4.312, 10.505], [0.085, 8.655, 10.574], [-4.465, 8.675, 10.782], [-0.242, 4.426, 11.146], [-2.094, 8.96, 12.062], [-3.029, 4.526, 12.082], [-6.406, 8.353, 12.707], [-4.443, 12.862, 12.94], [1.34, 8.271, 13.043], [0.206, 5.806, 13.458], [-6.055, 5.022, 13.944], [-1.227, 10.752, 13.968], [-3.314, 6.414, 13.97], [-1.706, 2.814, 13.983], [-3.926, 9.426, 14.031], [2.58, 6.137, 14.616], [-3.888, 3.904, 14.692], [-1.623, 8.185, 14.73], [0.458, 1.699, 14.714], [-5.524, 7.47, 15.062], [-3.394, 11.78, 15.129], [0.963, 9.725, 15.2], [-1.267, 5.225, 15.284], [0.758, 5.947, 15.688], [1.624, 7.7, 15.713], [-3.523, 8.045, 15.753], [-2.605, 9.861, 15.756], [-4.851, 5.524, 15.768], [-1.383, 1.514, 15.762], [-0.447, 3.313, 15.771], [-5.747, 3.721, 15.787], [2.109, 4.72, 16.171], [3.405, 7.381, 16.189], [1.292, 3.024, 16.218], [-0.06, 0.338, 16.233], [-4.437, 2.533, 16.292], [-3.142, 5.168, 16.307], [-0.885, 9.524, 16.309], [-2.233, 6.85, 16.32], [-4.62, 9.75, 16.899], [-2.467, 3.182, 16.937], [-0.253, 7.537, 16.979], [-6.78, 5.38, 16.981], [-4.092, 6.744, 17.434], [2.456, 8.912, 17.418], [0.318, 4.572, 17.422], [-1.9, 11.092, 17.447], [0.087, 0.867, 18.067], [-4.279, 3.042, 18.102], [2.274, 5.229, 18.038], [-2.092, 7.398, 18.104], [3.114, 6.939, 18.041], [-1.24, 9.098, 18.099], [0.942, 2.583, 18.063], [-3.426, 4.741, 18.102], [-7.34, 3.986, 18.604], [-2.985, 1.792, 18.606], [-5.162, 8.354, 18.587], [-0.796, 6.146, 18.606], [-3.837, 11.002, 18.586], [0.534, 8.815, 18.606], [-6.012, 6.646, 18.605], [-1.642, 4.466, 18.594], [-3.17, 9.014, 19.265], [1.207, 6.817, 19.276], [-5.342, 4.643, 19.294], [-0.987, 2.474, 19.256], [3.895, 8.195, 19.722], [-0.464, 10.374, 19.732], [1.719, 3.851, 19.713], [-2.644, 6.014, 19.732], [-7.184, 4.502, 20.409], [-2.822, 2.326, 20.394], [-5.004, 8.867, 20.393], [-0.64, 6.679, 20.401], [-4.154, 10.565, 20.399], [0.209, 8.376, 20.399], [-6.335, 6.206, 20.402], [-1.973, 4.024, 20.396], [-5.889, 3.257, 20.934], [-1.529, 1.083, 20.91], [-3.712, 7.619, 20.919], [0.653, 5.437, 20.918], [-2.38, 10.276, 20.927], [1.981, 8.094, 20.915], [-4.56, 5.92, 20.925], [-0.2, 3.738, 20.914], [-1.702, 8.279, 21.602], [2.648, 6.102, 21.595], [-3.883, 3.917, 21.608], [0.465, 1.752, 21.589], [-3.361, 11.824, 22.075], [0.983, 9.657, 22.021], [-5.555, 7.479, 22.043], [-1.19, 5.294, 22.038], [-5.727, 3.785, 22.736], [-1.375, 1.6, 22.708], [-3.556, 8.152, 22.718], [0.808, 5.959, 22.717], [-2.704, 9.829, 22.726], [1.655, 7.663, 22.714], [-4.894, 5.478, 22.724], [-0.52, 3.304, 22.715], [-4.427, 2.528, 23.238], [-0.087, 0.37, 23.254], [-2.256, 6.899, 23.233], [2.099, 4.72, 23.248], [-0.916, 9.54, 23.247], [3.418, 7.373, 23.25], [-3.109, 5.201, 23.227], [1.238, 3.018, 23.253]]}, "structure_relaxed_in_r2scan": {"lattice_angstrom": [[4.358, 8.716, 0.0], [-8.716, 4.358, 0.0], [0.41, 4.601, 38.399]], "species": ["Ru", "Ru", "Ru", "Ru", "Ru", "Ru", "Ru", "Ru", "B", "B", "B", "B", "B", "B", "B", "B", "B", "B", "B", "B", "B", "B", "B", "B", "Ru", "Ru", "Ru", "Ru", "Ru", "Ru", "Ru", "Ru", "Al", "Al", "Al", "Al", "Al", "Ga", "Al", "Sb", "Sb", "Sb", "Sb", "Sb", "Ga", "Ga", "Ga", "Ga", "Ga", "Sb", "Sb", "Sb", "Sb", "Sb", "Al", "Al", "Al", "Al", "Al", "Sb", "Sb", "Sb", "Sb", "Sb", "Ga", "Ga", "Ga", "Ga", "Ga", "Sb", "Sb", "Sb", "Sb", "Sb", "Al", "Al", "Al", "Al", "Al", "Sb", "Sb", "Sb", "Sb", "Sb", "Ga", "Ga", "Ga", "Ga", "Ga", "Sb", "Sb", "Sb", "Sb", "Sb", "Al", "Al", "Al", "Al", "Al", "Sb", "Sb", "Sb", "Sb", "Sb", "Ga", "Ga", "Ga", "Ga", "Ga", "Sb", "Sb", "Sb", "Sb", "Sb", "Al", "Al", "Al", "Al", "Al", "Al", "Ru", "Ru", "Ru", "Ru", "Ru", "Ru", "Ru", "Ru", "B", "B", "B", "B", "B", "B", "B", "B", "B", "B", "B", "B", "B", "B", "B", "B", "Ru", "Ru", "Ru", "Ru", "Ru", "Ru", "Ru", "Ru", "B", "B", "B", "B", "B", "B", "B", "B", "B", "B", "B", "B", "B", "B", "B", "B", "Ru", "Ru", "Ru", "Ru", "Ru", "Ru", "Ru", "Ru", "B", "B", "B", "B", "B", "B", "B", "B", "B", "B", "B", "B", "B", "B", "B", "B", "Ru", "Ru", "Ru", "Ru", "Ru", "Ru", "Ru", "Ru", "B", "B", "B", "B", "B", "B", "B", "B", "B", "B", "B", "B", "B", "B", "B", "B"], "cartesian_positions_angstrom": [[-2.882, 9.502, -14.504], [-5.056, 5.136, -14.515], [1.558, 7.289, -14.472], [-0.643, 2.936, -14.47], [2.023, 4.323, -14.075], [-0.138, 10.866, -14.05], [4.199, 8.691, -14.048], [-2.279, 6.463, -13.985], [0.53, 8.879, -13.375], [-2.515, 2.814, -13.35], [-0.277, 7.11, -13.364], [-1.602, 4.496, -13.332], [-6.876, 4.969, -13.322], [-6.056, 6.683, -13.317], [-3.806, 11.032, -13.287], [-4.701, 9.381, -13.26], [2.282, 8.588, -12.86], [-3.413, 8.159, -12.794], [-4.255, 6.376, -12.801], [-1.232, 1.609, -12.809], [1.055, 5.912, -12.766], [-2.034, 10.713, -12.773], [0.188, 4.174, -12.713], [-5.515, 3.705, -12.734], [-1.366, 8.666, -12.335], [-3.494, 4.436, -12.31], [3.069, 6.671, -12.084], [0.805, 2.127, -12.136], [-5.321, 7.959, -11.812], [-3.062, 12.312, -11.76], [1.216, 10.152, -11.744], [-0.855, 5.787, -11.743], [-5.69, 5.4, -11.166], [0.871, 7.708, -11.189], [-1.439, 3.316, -11.069], [-2.845, 7.03, -10.98], [3.431, 9.101, -10.968], [1.655, 5.04, -10.615], [-1.861, 10.351, -10.603], [-4.355, 11.005, -9.585], [0.383, 2.204, -9.302], [-4.056, 2.186, -9.265], [-0.242, 6.355, -9.106], [-4.562, 6.708, -9.078], [-4.331, 4.358, -7.712], [-4.387, 8.906, -7.684], [-0.029, -0.029, -7.788], [-0.001, 4.218, -7.607], [0.02, 8.761, -7.709], [-6.537, 4.358, -6.152], [2.179, 4.358, -6.152], [2.179, 8.716, -6.152], [-2.179, 4.358, -6.152], [-2.179, 8.716, -6.152], [-2.179, 10.896, -4.608], [-6.537, 6.537, -4.608], [2.179, 6.537, -4.608], [-2.179, 2.179, -4.608], [-2.179, 6.537, -4.608], [-4.358, 2.179, -3.064], [-4.358, 6.537, -3.064], [-4.358, 10.896, -3.064], [0.0, 2.179, -3.064], [0.0, 6.537, -3.064], [-4.358, 4.358, -1.532], [-4.358, 8.716, -1.532], [0.0, 0.0, -1.532], [0.0, 4.358, -1.532], [0.0, 8.716, -1.532], [-6.537, 4.358, 0.0], [2.179, 4.358, 0.0], [2.179, 8.716, 0.0], [-2.179, 4.358, 0.0], [-2.179, 8.716, 0.0], [-2.179, 10.896, 1.544], [-6.537, 6.537, 1.544], [2.179, 6.537, 1.544], [-2.179, 2.179, 1.544], [-2.179, 6.537, 1.544], [-4.358, 2.179, 3.088], [-4.358, 6.537, 3.088], [-4.358, 10.896, 3.088], [0.0, 2.179, 3.088], [0.0, 6.537, 3.088], [-4.358, 4.358, 4.62], [-4.358, 8.716, 4.62], [0.0, 0.0, 4.62], [0.0, 4.358, 4.62], [0.0, 8.716, 4.62], [-6.537, 4.358, 6.152], [2.179, 4.358, 6.152], [2.179, 8.716, 6.152], [-2.179, 4.358, 6.152], [-2.179, 8.716, 6.152], [-2.193, 10.845, 7.659], [-6.616, 6.595, 7.71], [2.185, 6.534, 7.691], [-2.066, 2.181, 7.727], [-2.166, 6.539, 7.689], [-4.325, 2.136, 9.115], [-4.395, 6.539, 9.152], [-4.347, 10.902, 9.238], [0.011, 6.405, 9.25], [0.031, 2.241, 9.463], [-7.656, 4.308, 10.519], [-5.15, 4.297, 10.448], [0.14, 8.65, 10.613], [-4.394, 8.689, 10.735], [-0.281, 4.449, 11.16], [-2.054, 9.046, 12.067], [-3.08, 4.545, 12.098], [-6.299, 8.414, 12.688], [-4.389, 12.917, 12.91], [1.369, 8.239, 13.09], [0.19, 5.778, 13.443], [-6.073, 5.068, 13.936], [-1.282, 10.793, 13.993], [-3.359, 6.439, 13.99], [-1.734, 2.792, 13.975], [-3.924, 9.485, 13.997], [2.564, 6.111, 14.624], [-3.911, 3.908, 14.687], [-1.611, 8.188, 14.713], [0.442, 1.694, 14.742], [-5.543, 7.471, 15.071], [-3.433, 11.793, 15.147], [0.925, 9.73, 15.212], [-1.296, 5.23, 15.292], [0.724, 5.914, 15.673], [1.629, 7.707, 15.701], [-3.539, 8.091, 15.751], [-2.64, 9.85, 15.75], [-4.868, 5.54, 15.769], [-1.412, 1.517, 15.771], [-0.471, 3.332, 15.754], [-5.776, 3.749, 15.793], [2.094, 4.723, 16.192], [3.378, 7.377, 16.218], [1.274, 3.03, 16.227], [-0.087, 0.338, 16.252], [-4.458, 2.557, 16.305], [-3.173, 5.172, 16.316], [-0.922, 9.539, 16.299], [-2.258, 6.872, 16.305], [-4.625, 9.745, 16.939], [-2.48, 3.178, 16.948], [-0.285, 7.548, 16.967], [-6.796, 5.382, 17.001], [-4.105, 6.762, 17.446], [2.448, 8.916, 17.438], [0.311, 4.572, 17.432], [-1.917, 11.099, 17.462], [0.078, 0.86, 18.078], [-4.286, 3.035, 18.115], [2.266, 5.226, 18.05], [-2.107, 7.394, 18.103], [3.108, 6.942, 18.058], [-1.243, 9.11, 18.102], [0.94, 2.59, 18.077], [-3.424, 4.75, 18.105], [-7.339, 3.997, 18.62], [-2.991, 1.797, 18.614], [-5.165, 8.364, 18.599], [-0.804, 6.152, 18.609], [-3.85, 10.992, 18.602], [0.525, 8.808, 18.61], [-6.022, 6.628, 18.617], [-1.65, 4.46, 18.592], [-3.171, 9.009, 19.269], [1.202, 6.813, 19.281], [-5.335, 4.637, 19.305], [-0.984, 2.467, 19.27], [3.892, 8.193, 19.736], [-0.466, 10.366, 19.749], [1.717, 3.843, 19.73], [-2.646, 6.013, 19.744], [-7.18, 4.486, 20.428], [-2.822, 2.312, 20.403], [-5.003, 8.853, 20.41], [-0.642, 6.665, 20.403], [-4.141, 10.566, 20.416], [0.217, 8.378, 20.404], [-6.323, 6.205, 20.419], [-1.966, 4.026, 20.4], [-5.879, 3.257, 20.948], [-1.523, 1.086, 20.917], [-3.708, 7.622, 20.931], [0.657, 5.442, 20.922], [-2.382, 10.264, 20.94], [1.977, 8.084, 20.924], [-4.561, 5.905, 20.941], [-0.205, 3.728, 20.92], [-1.702, 8.269, 21.591], [2.653, 6.098, 21.6], [-3.872, 3.908, 21.612], [0.472, 1.748, 21.597], [-3.352, 11.818, 22.089], [0.99, 9.651, 22.031], [-5.552, 7.471, 22.052], [-1.185, 5.294, 22.039], [-5.714, 3.765, 22.752], [-1.365, 1.58, 22.72], [-3.546, 8.136, 22.732], [0.815, 5.943, 22.726], [-2.685, 9.821, 22.743], [1.666, 7.66, 22.727], [-4.882, 5.466, 22.738], [-0.503, 3.306, 22.725], [-4.411, 2.523, 23.252], [-0.07, 0.366, 23.275], [-2.244, 6.896, 23.245], [2.112, 4.712, 23.26], [-0.911, 9.521, 23.254], [3.431, 7.351, 23.262], [-3.103, 5.184, 23.24], [1.248, 3.002, 23.268]]}}, {"contact_face": "(010)", "contact_strains_percent": [1.9, -3.5], "area_angstrom2": 114.0, "formula": "Al33B100Ga24Ru60Sb48", "electron_barrier_eV": 0.49, "hole_barrier_eV": 0.36, "interface_energy_J_per_m2": 1.07, "rough_electron_barriers_at_the_semiconductors_upper_and_lower_faces_from_the_field_in_its_middle_eV": [0.56, 0.42], "depth_of_the_deepest_atom_whose_bonding_differs_from_the_bulks_angstrom": 4.6, "k_mesh": [4, 2, 1], "largest_force_eV_per_angstrom": 0.103, "relaxation_settled": true, "thickest_mixed_layer_angstrom": 0.0, "contact_atoms": 160, "contact_atoms_over_3.6_angstrom_from_the_semiconductors": 89, "structure_from_the_learned_potential": {"lattice_angstrom": [[4.358, 8.716, 0.0], [-8.716, 8.716, 0.0], [4.077, -0.342, 38.252]], "species": ["B", "B", "B", "B", "B", "B", "B", "B", "B", "B", "Ru", "Ru", "Ru", "Ru", "Ru", "Ru", "Ru", "Ru", "Ru", "Ru", "B", "B", "B", "B", "B", "B", "B", "B", "B", "B", "B", "B", "B", "B", "B", "B", "B", "B", "B", "B", "Ru", "Ru", "Ru", "Ru", "Ru", "Ru", "Ru", "Ru", "Ru", "Ru", "Al", "Al", "Al", "Al", "Al", "Al", "Al", "Al", "Sb", "Sb", "Sb", "Sb", "Sb", "Sb", "Ga", "Ga", "Ga", "Ga", "Ga", "Ga", "Sb", "Sb", "Sb", "Sb", "Sb", "Sb", "Al", "Al", "Al", "Al", "Al", "Al", "Sb", "Sb", "Sb", "Sb", "Sb", "Sb", "Ga", "Ga", "Ga", "Ga", "Ga", "Ga", "Sb", "Sb", "Sb", "Sb", "Sb", "Sb", "Al", "Al", "Al", "Al", "Al", "Al", "Sb", "Sb", "Sb", "Sb", "Sb", "Sb", "Ga", "Ga", "Ga", "Ga", "Ga", "Ga", "Sb", "Sb", "Sb", "Sb", "Sb", "Sb", "Al", "Al", "Al", "Al", "Al", "Al", "Sb", "Sb", "Sb", "Sb", "Sb", "Sb", "Ga", "Ga", "Ga", "Ga", "Ga", "Ga", "Sb", "Sb", "Sb", "Sb", "Sb", "Al", "Sb", "Al", "Al", "Al", "Al", "Al", "Al", "Ru", "Ru", "Ru", "Ru", "Ru", "Ru", "Ru", "Ru", "Ru", "Ru", "B", "B", "B", "B", "B", "B", "B", "B", "B", "B", "B", "B", "B", "B", "B", "B", "B", "B", "B", "B", "Ru", "Ru", "Ru", "Ru", "Ru", "Ru", "Ru", "Ru", "Ru", "Ru", "B", "B", "B", "B", "B", "B", "B", "B", "B", "B", "B", "B", "B", "B", "B", "B", "B", "B", "B", "B", "Ru", "Ru", "Ru", "Ru", "Ru", "Ru", "Ru", "Ru", "Ru", "Ru", "B", "B", "B", "B", "B", "B", "B", "B", "B", "B", "B", "B", "B", "B", "B", "B", "B", "B", "B", "B", "Ru", "Ru", "Ru", "Ru", "Ru", "Ru", "Ru", "Ru", "Ru", "Ru", "B", "B", "B", "B", "B", "B", "B", "B", "B", "B"], "cartesian_positions_angstrom": [[-0.658, 12.117, -15.082], [-1.967, 14.742, -15.082], [-7.629, 8.638, -15.074], [-4.142, 10.371, -15.072], [-5.454, 12.986, -15.073], [-1.527, 5.147, -15.066], [1.955, 6.884, -15.067], [0.648, 9.501, -15.066], [-0.214, 2.538, -15.052], [-2.829, 7.764, -15.046], [-4.622, 6.874, -14.162], [-3.753, 13.836, -14.16], [2.355, 10.352, -14.155], [-2.441, 11.203, -14.152], [-5.937, 9.49, -14.15], [-3.318, 4.253, -14.152], [3.66, 7.728, -14.144], [0.159, 5.992, -14.135], [1.479, 3.385, -14.112], [-1.134, 8.605, -14.099], [-1.984, 14.75, -13.202], [-0.674, 12.113, -13.198], [-7.651, 8.645, -13.189], [-5.462, 12.981, -13.171], [-1.558, 5.134, -13.174], [1.939, 6.869, -13.171], [-4.147, 10.34, -13.162], [0.641, 9.49, -13.167], [-0.22, 2.551, -13.123], [-2.84, 7.77, -13.097], [-4.746, 5.188, -12.797], [-3.861, 12.141, -12.775], [2.241, 8.662, -12.776], [-5.161, 14.76, -12.764], [0.949, 11.275, -12.763], [-6.03, 7.808, -12.752], [-7.349, 10.443, -12.724], [-2.548, 9.519, -12.702], [0.066, 4.304, -12.697], [-1.253, 6.935, -12.696], [-2.116, 13.054, -11.91], [1.847, 5.214, -11.883], [-0.398, 0.844, -11.883], [-5.56, 11.24, -11.881], [-0.803, 10.46, -11.877], [-3.033, 6.048, -11.876], [0.545, 7.788, -11.86], [-4.295, 8.641, -11.85], [-1.69, 3.409, -11.857], [-3.42, 15.686, -11.845], [-0.789, 5.54, -10.917], [-6.846, 9.212, -10.879], [-4.569, 13.392, -10.859], [0.248, 12.635, -10.877], [-3.1, 10.807, -10.848], [2.917, 7.34, -10.82], [-5.582, 6.416, -10.769], [1.47, 9.952, -10.781], [-0.636, 2.171, -9.494], [-3.44, 6.626, -9.22], [0.84, 6.607, -9.185], [-5.188, 10.806, -9.157], [-0.76, 10.755, -9.102], [-3.63, 15.381, -9.049], [-4.351, 4.413, -7.789], [-4.345, 8.685, -7.708], [-4.381, 13.063, -7.729], [-0.033, 0.161, -7.698], [0.013, 4.297, -7.802], [0.01, 8.656, -7.644], [-2.179, 13.075, -6.152], [-6.537, 8.716, -6.152], [2.179, 4.358, -6.152], [2.179, 8.716, -6.152], [-2.179, 4.358, -6.152], [-2.179, 8.716, -6.152], [-2.179, 10.896, -4.608], [-6.537, 6.537, -4.608], [-6.537, 10.896, -4.608], [2.179, 6.537, -4.608], [-2.179, 2.179, -4.608], [-2.179, 6.537, -4.608], [0.0, 10.896, -3.064], [-4.358, 6.537, -3.064], [-4.358, 10.896, -3.064], [-4.358, 15.254, -3.064], [0.0, 2.179, -3.064], [0.0, 6.537, -3.064], [-4.358, 4.358, -1.532], [-4.358, 8.716, -1.532], [-4.358, 13.075, -1.532], [0.0, 0.0, -1.532], [0.0, 4.358, -1.532], [0.0, 8.716, -1.532], [-2.179, 13.075, 0.0], [-6.537, 8.716, 0.0], [2.179, 4.358, 0.0], [2.179, 8.716, 0.0], [-2.179, 4.358, 0.0], [-2.179, 8.716, 0.0], [-2.179, 10.896, 1.544], [-6.537, 6.537, 1.544], [-6.537, 10.896, 1.544], [2.179, 6.537, 1.544], [-2.179, 2.179, 1.544], [-2.179, 6.537, 1.544], [0.0, 10.896, 3.088], [-4.358, 6.537, 3.088], [-4.358, 10.896, 3.088], [-4.358, 15.254, 3.088], [0.0, 2.179, 3.088], [0.0, 6.537, 3.088], [-4.358, 4.358, 4.62], [-4.358, 8.716, 4.62], [-4.358, 13.075, 4.62], [0.0, 0.0, 4.62], [0.0, 4.358, 4.62], [0.0, 8.716, 4.62], [-2.179, 13.075, 6.152], [-6.537, 8.716, 6.152], [2.179, 4.358, 6.152], [2.179, 8.716, 6.152], [-2.179, 4.358, 6.152], [-2.179, 8.716, 6.152], [-2.211, 10.892, 7.681], [-6.548, 6.535, 7.745], [-6.61, 10.866, 7.644], [2.26, 6.57, 7.668], [-2.074, 2.181, 7.686], [-2.208, 6.539, 7.717], [0.046, 10.857, 9.109], [0.064, 6.546, 9.143], [-4.459, 10.889, 9.158], [0.062, 2.249, 9.338], [-4.374, 6.551, 9.336], [-4.375, 15.271, 9.357], [-5.382, 13.017, 10.51], [0.798, 4.501, 10.67], [-0.136, 12.947, 10.677], [0.111, 8.713, 10.664], [-4.448, 8.83, 10.825], [-0.01, 0.059, 10.907], [-2.479, 12.439, 11.916], [-2.086, 8.594, 12.148], [2.142, 9.012, 12.517], [-6.5, 8.448, 12.584], [-2.775, 4.039, 12.647], [-0.244, 4.933, 12.898], [-5.498, 12.372, 13.284], [-1.993, 14.16, 13.813], [-2.772, 6.741, 13.851], [-0.765, 11.339, 13.876], [1.956, 6.292, 13.903], [-4.16, 9.59, 13.89], [-0.217, 1.826, 13.946], [1.641, 10.862, 14.727], [-3.231, 11.767, 14.805], [-6.603, 10.025, 14.833], [-5.312, 7.446, 14.849], [-1.835, 9.171, 14.857], [-4.015, 4.796, 14.908], [0.832, 3.916, 14.934], [-0.445, 6.486, 14.942], [-4.485, 14.323, 14.943], [2.981, 8.326, 14.953], [-0.069, 10.011, 15.689], [-2.723, 15.267, 15.71], [-0.983, 3.075, 15.72], [-8.332, 9.16, 15.736], [-3.55, 8.254, 15.744], [-1.405, 12.65, 15.76], [-2.233, 5.65, 15.765], [1.232, 7.422, 15.78], [-4.878, 10.904, 15.808], [-6.178, 13.506, 15.86], [-6.762, 8.321, 16.117], [1.509, 9.199, 16.12], [-0.651, 4.819, 16.145], [-1.95, 7.437, 16.157], [0.236, 11.798, 16.16], [-3.252, 10.072, 16.172], [-5.469, 5.723, 16.179], [0.664, 2.228, 16.194], [-4.573, 12.673, 16.215], [2.832, 6.581, 16.217], [-4.107, 16.198, 17.13], [-0.191, 8.362, 17.128], [-1.482, 10.958, 17.132], [-2.353, 3.978, 17.139], [-1.061, 1.388, 17.144], [-4.964, 9.201, 17.149], [-3.666, 6.593, 17.155], [-2.795, 13.575, 17.167], [-6.272, 11.802, 17.185], [1.125, 5.721, 17.207], [-6.765, 8.318, 18.058], [1.511, 9.2, 18.057], [0.217, 11.806, 18.058], [-3.266, 10.057, 18.069], [-1.966, 7.447, 18.069], [0.638, 2.217, 18.077], [-0.664, 4.826, 18.079], [-5.457, 5.706, 18.079], [-4.574, 12.67, 18.1], [2.826, 6.58, 18.102], [-2.692, 15.264, 18.533], [-4.856, 10.887, 18.552], [-8.359, 9.159, 18.533], [-6.166, 13.51, 18.563], [-0.944, 3.061, 18.539], [1.228, 7.431, 18.543], [-2.252, 5.667, 18.533], [-0.078, 10.033, 18.528], [-3.556, 8.284, 18.537], [-1.372, 12.642, 18.532], [-5.353, 7.392, 19.468], [-3.161, 11.741, 19.473], [-6.66, 10.003, 19.467], [-4.476, 14.367, 19.483], [0.751, 3.906, 19.48], [2.928, 8.266, 19.472], [-0.558, 6.52, 19.469], [1.623, 10.877, 19.46], [-1.858, 9.127, 19.467], [-4.042, 4.776, 19.468], [-2.689, 15.261, 20.401], [-4.864, 10.898, 20.405], [-8.354, 9.154, 20.396], [-6.172, 13.517, 20.415], [-0.946, 3.052, 20.4], [1.231, 7.417, 20.402], [-2.255, 5.672, 20.395], [-0.073, 10.029, 20.394], [-3.562, 8.289, 20.396], [-1.378, 12.642, 20.397], [-5.448, 5.709, 20.857], [-3.263, 10.065, 20.865], [-6.754, 8.324, 20.861], [-4.57, 12.68, 20.869], [0.657, 2.22, 20.861], [2.833, 6.587, 20.871], [-0.652, 4.84, 20.858], [1.526, 9.198, 20.862], [-1.961, 7.454, 20.856], [0.22, 11.81, 20.856], [-2.786, 13.575, 21.79], [-4.966, 9.226, 21.791], [-4.095, 16.192, 21.794], [-6.27, 11.834, 21.795], [-1.043, 1.371, 21.787], [1.137, 5.737, 21.796], [-2.352, 3.991, 21.782], [-0.17, 8.348, 21.793], [-3.663, 6.61, 21.781], [-1.477, 10.963, 21.788], [-5.449, 5.704, 22.716], [-3.268, 10.075, 22.727], [-6.755, 8.321, 22.72], [-4.574, 12.682, 22.734], [0.652, 2.217, 22.715], [2.831, 6.584, 22.737], [-0.656, 4.84, 22.713], [1.532, 9.185, 22.728], [-1.966, 7.458, 22.712], [0.22, 11.806, 22.718]]}, "structure_relaxed_in_r2scan": {"lattice_angstrom": [[4.358, 8.716, 0.0], [-8.716, 8.716, 0.0], [4.022, -0.323, 38.332]], "species": ["B", "B", "B", "B", "B", "B", "B", "B", "B", "B", "Ru", "Ru", "Ru", "Ru", "Ru", "Ru", "Ru", "Ru", "Ru", "Ru", "B", "B", "B", "B", "B", "B", "B", "B", "B", "B", "B", "B", "B", "B", "B", "B", "B", "B", "B", "B", "Ru", "Ru", "Ru", "Ru", "Ru", "Ru", "Ru", "Ru", "Ru", "Ru", "Al", "Al", "Al", "Al", "Al", "Al", "Al", "Al", "Sb", "Sb", "Sb", "Sb", "Sb", "Sb", "Ga", "Ga", "Ga", "Ga", "Ga", "Ga", "Sb", "Sb", "Sb", "Sb", "Sb", "Sb", "Al", "Al", "Al", "Al", "Al", "Al", "Sb", "Sb", "Sb", "Sb", "Sb", "Sb", "Ga", "Ga", "Ga", "Ga", "Ga", "Ga", "Sb", "Sb", "Sb", "Sb", "Sb", "Sb", "Al", "Al", "Al", "Al", "Al", "Al", "Sb", "Sb", "Sb", "Sb", "Sb", "Sb", "Ga", "Ga", "Ga", "Ga", "Ga", "Ga", "Sb", "Sb", "Sb", "Sb", "Sb", "Sb", "Al", "Al", "Al", "Al", "Al", "Al", "Sb", "Sb", "Sb", "Sb", "Sb", "Sb", "Ga", "Ga", "Ga", "Ga", "Ga", "Ga", "Sb", "Sb", "Sb", "Sb", "Sb", "Al", "Sb", "Al", "Al", "Al", "Al", "Al", "Al", "Ru", "Ru", "Ru", "Ru", "Ru", "Ru", "Ru", "Ru", "Ru", "Ru", "B", "B", "B", "B", "B", "B", "B", "B", "B", "B", "B", "B", "B", "B", "B", "B", "B", "B", "B", "B", "Ru", "Ru", "Ru", "Ru", "Ru", "Ru", "Ru", "Ru", "Ru", "Ru", "B", "B", "B", "B", "B", "B", "B", "B", "B", "B", "B", "B", "B", "B", "B", "B", "B", "B", "B", "B", "Ru", "Ru", "Ru", "Ru", "Ru", "Ru", "Ru", "Ru", "Ru", "Ru", "B", "B", "B", "B", "B", "B", "B", "B", "B", "B", "B", "B", "B", "B", "B", "B", "B", "B", "B", "B", "Ru", "Ru", "Ru", "Ru", "Ru", "Ru", "Ru", "Ru", "Ru", "Ru", "B", "B", "B", "B", "B", "B", "B", "B", "B", "B"], "cartesian_positions_angstrom": [[-0.66, 12.118, -15.114], [-1.97, 14.745, -15.121], [-7.644, 8.647, -15.121], [-4.152, 10.383, -15.116], [-5.462, 12.996, -15.107], [-1.541, 5.154, -15.105], [1.945, 6.895, -15.107], [0.638, 9.511, -15.1], [-0.226, 2.546, -15.1], [-2.841, 7.773, -15.092], [-4.62, 6.865, -14.204], [-3.76, 13.867, -14.2], [2.35, 10.369, -14.19], [-2.441, 11.209, -14.192], [-5.953, 9.511, -14.206], [-3.323, 4.254, -14.184], [3.649, 7.745, -14.189], [0.155, 6.015, -14.189], [1.478, 3.396, -14.168], [-1.149, 8.626, -14.147], [-1.98, 14.761, -13.211], [-0.672, 12.12, -13.211], [-7.657, 8.653, -13.212], [-5.452, 12.991, -13.18], [-1.555, 5.153, -13.198], [1.943, 6.892, -13.203], [-4.158, 10.361, -13.204], [0.64, 9.508, -13.179], [-0.215, 2.564, -13.159], [-2.841, 7.78, -13.134], [-4.74, 5.197, -12.826], [-3.847, 12.155, -12.804], [2.245, 8.684, -12.794], [-5.142, 14.787, -12.797], [0.95, 11.29, -12.769], [-6.047, 7.816, -12.81], [-7.349, 10.444, -12.77], [-2.566, 9.534, -12.734], [0.072, 4.315, -12.75], [-1.263, 6.965, -12.733], [-2.126, 13.063, -11.956], [1.841, 5.229, -11.938], [-0.409, 0.852, -11.93], [-5.567, 11.233, -11.913], [-0.838, 10.457, -11.908], [-3.04, 6.066, -11.897], [0.543, 7.784, -11.892], [-4.346, 8.647, -11.954], [-1.687, 3.424, -11.893], [-3.422, 15.685, -11.836], [-0.751, 5.571, -10.979], [-6.828, 9.221, -10.88], [-4.554, 13.366, -10.881], [0.262, 12.634, -10.881], [-3.119, 10.847, -10.834], [2.919, 7.362, -10.826], [-5.527, 6.469, -10.802], [1.443, 9.96, -10.788], [-0.645, 2.112, -9.479], [-3.391, 6.609, -9.172], [0.865, 6.616, -9.188], [-5.234, 10.858, -9.135], [-0.811, 10.758, -9.095], [-3.559, 15.391, -9.038], [-4.346, 4.438, -7.786], [-4.355, 8.681, -7.731], [-4.383, 13.089, -7.738], [-0.036, 0.136, -7.7], [0.011, 4.272, -7.802], [0.006, 8.66, -7.657], [-2.179, 13.075, -6.152], [-6.537, 8.716, -6.152], [2.179, 4.358, -6.152], [2.179, 8.716, -6.152], [-2.179, 4.358, -6.152], [-2.179, 8.716, -6.152], [-2.179, 10.896, -4.608], [-6.537, 6.537, -4.608], [-6.537, 10.896, -4.608], [2.179, 6.537, -4.608], [-2.179, 2.179, -4.608], [-2.179, 6.537, -4.608], [0.0, 10.896, -3.064], [-4.358, 6.537, -3.064], [-4.358, 10.896, -3.064], [-4.358, 15.254, -3.064], [0.0, 2.179, -3.064], [0.0, 6.537, -3.064], [-4.358, 4.358, -1.532], [-4.358, 8.716, -1.532], [-4.358, 13.075, -1.532], [0.0, 0.0, -1.532], [0.0, 4.358, -1.532], [0.0, 8.716, -1.532], [-2.179, 13.075, 0.0], [-6.537, 8.716, 0.0], [2.179, 4.358, 0.0], [2.179, 8.716, 0.0], [-2.179, 4.358, 0.0], [-2.179, 8.716, 0.0], [-2.179, 10.896, 1.544], [-6.537, 6.537, 1.544], [-6.537, 10.896, 1.544], [2.179, 6.537, 1.544], [-2.179, 2.179, 1.544], [-2.179, 6.537, 1.544], [0.0, 10.896, 3.088], [-4.358, 6.537, 3.088], [-4.358, 10.896, 3.088], [-4.358, 15.254, 3.088], [0.0, 2.179, 3.088], [0.0, 6.537, 3.088], [-4.358, 4.358, 4.62], [-4.358, 8.716, 4.62], [-4.358, 13.075, 4.62], [0.0, 0.0, 4.62], [0.0, 4.358, 4.62], [0.0, 8.716, 4.62], [-2.179, 13.075, 6.152], [-6.537, 8.716, 6.152], [2.179, 4.358, 6.152], [2.179, 8.716, 6.152], [-2.179, 4.358, 6.152], [-2.179, 8.716, 6.152], [-2.201, 10.892, 7.688], [-6.471, 6.524, 7.722], [-6.583, 10.864, 7.655], [2.274, 6.571, 7.662], [-2.087, 2.176, 7.7], [-2.178, 6.539, 7.729], [0.04, 10.882, 9.147], [0.092, 6.569, 9.149], [-4.428, 10.874, 9.183], [0.072, 2.237, 9.334], [-4.331, 6.522, 9.371], [-4.294, 15.171, 9.267], [-5.41, 13.004, 10.505], [0.778, 4.502, 10.685], [-0.129, 12.931, 10.784], [0.201, 8.739, 10.69], [-4.382, 8.808, 10.843], [0.119, -0.055, 10.735], [-2.535, 12.457, 11.911], [-2.017, 8.538, 12.169], [2.382, 8.526, 12.32], [-6.451, 8.483, 12.576], [-2.748, 4.004, 12.752], [-0.245, 5.016, 12.897], [-5.626, 12.463, 13.336], [-2.078, 14.226, 13.796], [-2.828, 6.76, 13.875], [-0.817, 11.382, 13.891], [1.926, 6.342, 13.895], [-4.159, 9.606, 13.842], [-0.337, 1.844, 13.955], [1.567, 10.965, 14.881], [-3.291, 11.804, 14.784], [-6.642, 10.064, 14.846], [-5.351, 7.493, 14.9], [-1.861, 9.219, 14.906], [-4.09, 4.834, 14.961], [0.784, 3.947, 14.969], [-0.487, 6.498, 14.979], [-4.51, 14.375, 15.001], [2.902, 8.428, 14.985], [-0.136, 10.063, 15.772], [-2.774, 15.298, 15.75], [-1.031, 3.107, 15.781], [-8.389, 9.188, 15.749], [-3.6, 8.282, 15.765], [-1.502, 12.684, 15.794], [-2.293, 5.683, 15.816], [1.166, 7.466, 15.804], [-4.939, 10.934, 15.808], [-6.243, 13.556, 15.879], [-6.819, 8.36, 16.151], [1.44, 9.252, 16.179], [-0.707, 4.847, 16.196], [-2.008, 7.466, 16.172], [0.148, 11.856, 16.22], [-3.313, 10.102, 16.18], [-5.538, 5.748, 16.203], [0.606, 2.249, 16.219], [-4.638, 12.706, 16.223], [2.763, 6.638, 16.224], [-4.158, 16.231, 17.162], [-0.252, 8.395, 17.182], [-1.556, 11.001, 17.183], [-2.414, 4.01, 17.193], [-1.123, 1.429, 17.198], [-5.018, 9.242, 17.177], [-3.729, 6.622, 17.192], [-2.86, 13.602, 17.226], [-6.327, 11.833, 17.218], [1.07, 5.751, 17.244], [-6.82, 8.36, 18.097], [1.459, 9.233, 18.111], [0.153, 11.847, 18.116], [-3.323, 10.092, 18.107], [-2.023, 7.475, 18.109], [0.588, 2.254, 18.118], [-0.716, 4.867, 18.118], [-5.505, 5.744, 18.122], [-4.63, 12.705, 18.132], [2.779, 6.622, 18.128], [-2.753, 15.302, 18.554], [-4.915, 10.917, 18.569], [-8.416, 9.194, 18.552], [-6.228, 13.543, 18.579], [-1.0, 3.096, 18.572], [1.169, 7.458, 18.566], [-2.314, 5.699, 18.561], [-0.143, 10.064, 18.556], [-3.616, 8.316, 18.553], [-1.434, 12.68, 18.566], [-5.408, 7.429, 19.51], [-3.217, 11.78, 19.509], [-6.71, 10.045, 19.507], [-4.532, 14.406, 19.518], [0.696, 3.944, 19.524], [2.876, 8.298, 19.519], [-0.615, 6.554, 19.517], [1.57, 10.909, 19.503], [-1.915, 9.163, 19.514], [-4.099, 4.813, 19.52], [-2.753, 15.293, 20.446], [-4.923, 10.933, 20.446], [-8.411, 9.187, 20.437], [-6.232, 13.551, 20.458], [-1.004, 3.08, 20.449], [1.168, 7.445, 20.444], [-2.316, 5.699, 20.444], [-0.134, 10.062, 20.443], [-3.626, 8.318, 20.442], [-1.44, 12.674, 20.454], [-5.51, 5.74, 20.89], [-3.322, 10.098, 20.892], [-6.816, 8.357, 20.893], [-4.629, 12.716, 20.894], [0.603, 2.249, 20.893], [2.772, 6.617, 20.902], [-0.709, 4.87, 20.896], [1.468, 9.226, 20.893], [-2.023, 7.483, 20.891], [0.161, 11.84, 20.896], [-2.85, 13.601, 21.835], [-5.034, 9.253, 21.819], [-4.158, 16.217, 21.834], [-6.331, 11.858, 21.83], [-1.104, 1.395, 21.823], [1.072, 5.766, 21.837], [-2.409, 4.009, 21.827], [-0.236, 8.375, 21.829], [-3.726, 6.629, 21.824], [-1.542, 10.99, 21.832], [-5.512, 5.741, 22.775], [-3.336, 10.104, 22.774], [-6.812, 8.359, 22.779], [-4.634, 12.714, 22.79], [0.598, 2.248, 22.778], [2.768, 6.62, 22.794], [-0.708, 4.863, 22.773], [1.472, 9.216, 22.782], [-2.022, 7.487, 22.776], [0.164, 11.84, 22.782]]}}, {"contact_face": "(001)", "contact_strains_percent": [1.3, -6.1], "area_angstrom2": 76.0, "formula": "Al21B72Ga16Ru39Sb32", "electron_barrier_eV": 0.22, "hole_barrier_eV": 0.63, "interface_energy_J_per_m2": 0.89, "rough_electron_barriers_at_the_semiconductors_upper_and_lower_faces_from_the_field_in_its_middle_eV": [0.29, 0.15], "depth_of_the_deepest_atom_whose_bonding_differs_from_the_bulks_angstrom": 4.6, "k_mesh": [4, 4, 1], "largest_force_eV_per_angstrom": 0.063, "relaxation_settled": true, "thickest_mixed_layer_angstrom": 0.1, "contact_atoms": 111, "contact_atoms_over_3.6_angstrom_from_the_semiconductors": 55, "structure_from_the_learned_potential": {"lattice_angstrom": [[8.716, 0.0, 0.0], [0.0, 8.716, 0.0], [0.714, -0.945, 37.911]], "species": ["Ru", "Ru", "Ru", "Ru", "Ru", "Ru", "B", "B", "B", "B", "B", "B", "B", "B", "B", "B", "B", "B", "B", "B", "B", "B", "B", "B", "B", "B", "B", "B", "B", "B", "Ru", "Ru", "Ru", "Ru", "Ru", "Ru", "Al", "Al", "Al", "Al", "Ru", "Ru", "Sb", "Sb", "Sb", "Sb", "Ga", "Ga", "Ga", "Ga", "Sb", "Sb", "Sb", "Sb", "Al", "Al", "Al", "Al", "Sb", "Sb", "Sb", "Sb", "Ga", "Ga", "Ga", "Ga", "Sb", "Sb", "Sb", "Sb", "Al", "Al", "Al", "Al", "Sb", "Sb", "Sb", "Sb", "Ga", "Ga", "Ga", "Ga", "Sb", "Sb", "Sb", "Sb", "Al", "Al", "Al", "Al", "Sb", "Sb", "Sb", "Sb", "Ga", "Ga", "Ga", "Ga", "Sb", "Sb", "Sb", "Sb", "Ru", "Al", "Al", "Al", "Al", "Al", "Ru", "Ru", "Ru", "Ru", "Ru", "Ru", "B", "B", "B", "B", "B", "B", "B", "B", "B", "B", "B", "B", "B", "B", "B", "B", "B", "B", "B", "B", "B", "B", "B", "B", "Ru", "Ru", "Ru", "Ru", "Ru", "Ru", "Ru", "Ru", "Ru", "Ru", "Ru", "Ru", "B", "B", "B", "B", "B", "B", "B", "B", "B", "B", "B", "B", "B", "B", "B", "B", "B", "B", "B", "B", "B", "B", "B", "B", "Ru", "Ru", "Ru", "Ru", "Ru", "Ru"], "cartesian_positions_angstrom": [[7.276, 5.0, -14.729], [7.276, 0.641, -14.729], [1.447, 5.0, -14.727], [1.447, 0.641, -14.727], [4.361, 0.638, -14.678], [4.361, 4.997, -14.678], [5.84, 3.701, -13.788], [5.84, 8.058, -13.79], [5.837, 6.289, -13.791], [5.837, 1.93, -13.789], [2.884, 3.701, -13.786], [2.885, 8.059, -13.787], [2.887, 1.931, -13.788], [2.887, 6.29, -13.789], [0.005, 3.704, -13.79], [0.004, 8.062, -13.791], [0.004, 6.297, -13.779], [0.004, 1.938, -13.778], [7.284, 4.148, -12.722], [7.284, 8.505, -12.723], [1.442, 4.148, -12.719], [7.277, 5.853, -12.719], [7.277, 1.494, -12.718], [1.442, 8.506, -12.719], [1.449, 1.495, -12.715], [1.45, 5.854, -12.716], [4.364, 8.476, -12.703], [4.363, 4.118, -12.703], [4.364, 1.498, -12.692], [4.364, 5.857, -12.692], [5.796, 2.81, -11.843], [5.796, 7.168, -11.844], [2.933, 2.81, -11.84], [2.934, 7.168, -11.841], [0.003, 7.181, -11.828], [0.003, 2.822, -11.828], [6.895, 0.613, -10.754], [1.843, 0.61, -10.751], [6.895, 4.972, -10.754], [1.843, 4.969, -10.751], [4.367, 0.599, -10.694], [4.367, 4.957, -10.694], [4.379, 7.082, -9.368], [4.379, 2.724, -9.367], [0.012, 1.763, -9.18], [0.012, 6.122, -9.18], [-0.001, -0.367, -7.61], [-0.001, 3.992, -7.61], [4.358, 0.402, -7.697], [4.358, 4.76, -7.697], [6.537, 8.716, -6.152], [6.537, 4.358, -6.152], [2.179, 0.0, -6.152], [2.179, 4.358, -6.152], [6.537, 6.537, -4.608], [6.537, 2.179, -4.608], [2.179, 6.537, -4.608], [2.179, 2.179, -4.608], [8.716, 6.537, -3.064], [0.0, 2.179, -3.064], [4.358, 6.537, -3.064], [4.358, 2.179, -3.064], [0.0, 0.0, -1.532], [0.0, 4.358, -1.532], [4.358, 0.0, -1.532], [4.358, 4.358, -1.532], [6.537, 8.716, 0.0], [6.537, 4.358, 0.0], [2.179, 0.0, 0.0], [2.179, 4.358, 0.0], [6.537, 6.537, 1.544], [6.537, 2.179, 1.544], [2.179, 6.537, 1.544], [2.179, 2.179, 1.544], [8.716, 6.537, 3.088], [0.0, 2.179, 3.088], [4.358, 6.537, 3.088], [4.358, 2.179, 3.088], [0.0, 0.0, 4.62], [0.0, 4.358, 4.62], [4.358, 0.0, 4.62], [4.358, 4.358, 4.62], [6.537, 8.716, 6.152], [6.537, 4.358, 6.152], [2.179, 0.0, 6.152], [2.179, 4.358, 6.152], [6.533, 6.541, 7.694], [6.533, 2.185, 7.688], [2.175, 6.536, 7.687], [2.176, 2.172, 7.675], [0.009, 2.166, 9.232], [4.341, 2.17, 9.233], [0.002, 6.524, 9.244], [4.347, 6.527, 9.245], [8.677, 0.002, 10.774], [4.384, 0.004, 10.774], [8.715, 4.333, 10.773], [4.346, 4.336, 10.776], [2.172, 0.251, 12.363], [6.531, 4.229, 12.365], [6.529, 8.374, 12.392], [2.169, 4.77, 12.399], [6.533, 6.267, 13.938], [3.961, 6.285, 13.947], [0.392, 6.292, 13.948], [6.537, 1.92, 13.956], [0.706, 1.968, 14.004], [3.657, 1.963, 14.005], [2.172, 4.009, 15.051], [2.172, 8.401, 15.059], [5.098, 4.031, 15.094], [7.966, 4.03, 15.094], [5.098, 8.446, 15.099], [7.966, 8.448, 15.1], [6.532, 5.366, 15.907], [6.532, 7.122, 15.917], [3.615, 5.379, 15.943], [0.732, 5.379, 15.943], [3.612, 7.083, 15.951], [0.734, 7.083, 15.952], [3.617, 1.025, 15.974], [0.731, 1.025, 15.973], [3.612, 2.727, 15.999], [0.735, 2.728, 15.999], [6.531, 2.724, 15.999], [6.531, 1.041, 16.001], [2.175, 4.934, 17.006], [5.068, 4.939, 17.029], [7.997, 4.939, 17.028], [2.175, 0.567, 17.028], [5.064, 7.535, 17.03], [2.174, 7.525, 17.03], [7.998, 7.535, 17.03], [5.065, 0.59, 17.046], [7.999, 0.592, 17.046], [7.994, 3.167, 17.044], [5.067, 3.167, 17.045], [2.174, 3.178, 17.05], [6.533, 6.236, 17.918], [3.629, 6.23, 17.962], [0.722, 6.23, 17.962], [3.617, 1.871, 17.989], [0.734, 1.871, 17.988], [6.532, 1.878, 17.99], [5.074, 8.414, 19.147], [5.075, 4.053, 19.147], [2.174, 8.409, 19.148], [2.174, 4.055, 19.149], [7.983, 8.414, 19.144], [7.983, 4.054, 19.144], [6.528, 0.991, 20.048], [6.528, 5.357, 20.029], [3.626, 0.991, 20.05], [3.629, 5.352, 20.041], [0.722, 0.99, 20.044], [0.719, 5.352, 20.035], [6.528, 2.758, 20.05], [6.528, 7.109, 20.03], [3.628, 2.755, 20.05], [3.63, 7.111, 20.041], [0.72, 2.756, 20.045], [0.718, 7.112, 20.036], [5.079, 3.178, 21.131], [5.08, 7.533, 21.126], [2.174, 3.176, 21.121], [2.174, 7.529, 21.118], [7.983, 3.176, 21.119], [7.981, 7.531, 21.114], [5.08, 0.57, 21.132], [5.081, 4.932, 21.127], [2.174, 0.574, 21.122], [2.174, 4.938, 21.119], [7.985, 0.575, 21.12], [7.983, 4.937, 21.114], [6.534, 1.874, 22.02], [6.535, 6.232, 22.013], [3.625, 1.873, 22.02], [3.626, 6.232, 22.017], [0.721, 1.874, 22.014], [0.72, 6.232, 22.012]]}, "structure_relaxed_in_r2scan": {"lattice_angstrom": [[8.716, 0.0, 0.0], [0.0, 8.716, 0.0], [0.72, -0.624, 38.01]], "species": ["Ru", "Ru", "Ru", "Ru", "Ru", "Ru", "B", "B", "B", "B", "B", "B", "B", "B", "B", "B", "B", "B", "B", "B", "B", "B", "B", "B", "B", "B", "B", "B", "B", "B", "Ru", "Ru", "Ru", "Ru", "Ru", "Ru", "Al", "Al", "Al", "Al", "Ru", "Ru", "Sb", "Sb", "Sb", "Sb", "Ga", "Ga", "Ga", "Ga", "Sb", "Sb", "Sb", "Sb", "Al", "Al", "Al", "Al", "Sb", "Sb", "Sb", "Sb", "Ga", "Ga", "Ga", "Ga", "Sb", "Sb", "Sb", "Sb", "Al", "Al", "Al", "Al", "Sb", "Sb", "Sb", "Sb", "Ga", "Ga", "Ga", "Ga", "Sb", "Sb", "Sb", "Sb", "Al", "Al", "Al", "Al", "Sb", "Sb", "Sb", "Sb", "Ga", "Ga", "Ga", "Ga", "Sb", "Sb", "Sb", "Sb", "Ru", "Al", "Al", "Al", "Al", "Al", "Ru", "Ru", "Ru", "Ru", "Ru", "Ru", "B", "B", "B", "B", "B", "B", "B", "B", "B", "B", "B", "B", "B", "B", "B", "B", "B", "B", "B", "B", "B", "B", "B", "B", "Ru", "Ru", "Ru", "Ru", "Ru", "Ru", "Ru", "Ru", "Ru", "Ru", "Ru", "Ru", "B", "B", "B", "B", "B", "B", "B", "B", "B", "B", "B", "B", "B", "B", "B", "B", "B", "B", "B", "B", "B", "B", "B", "B", "Ru", "Ru", "Ru", "Ru", "Ru", "Ru"], "cartesian_positions_angstrom": [[7.277, 4.932, -14.759], [7.277, 0.574, -14.759], [1.447, 4.932, -14.76], [1.447, 0.574, -14.76], [4.362, 0.574, -14.722], [4.362, 4.932, -14.722], [5.839, 3.639, -13.839], [5.839, 7.997, -13.84], [5.839, 6.225, -13.841], [5.839, 1.866, -13.84], [2.885, 3.64, -13.84], [2.885, 7.998, -13.84], [2.885, 1.866, -13.841], [2.885, 6.224, -13.841], [0.004, 3.635, -13.819], [0.004, 7.993, -13.82], [0.004, 6.226, -13.809], [0.004, 1.867, -13.808], [7.279, 4.1, -12.748], [7.279, 8.457, -12.748], [1.445, 4.1, -12.749], [7.28, 5.79, -12.739], [7.28, 1.432, -12.738], [1.446, 8.457, -12.749], [1.445, 1.431, -12.739], [1.445, 5.79, -12.74], [4.362, 8.434, -12.729], [4.362, 4.076, -12.729], [4.362, 1.427, -12.724], [4.362, 5.786, -12.724], [5.764, 2.752, -11.894], [5.764, 7.11, -11.894], [2.959, 2.752, -11.896], [2.96, 7.11, -11.896], [0.004, 7.147, -11.841], [0.004, 2.789, -11.842], [6.959, 0.514, -10.784], [1.764, 0.514, -10.784], [6.959, 4.873, -10.784], [1.764, 4.874, -10.784], [4.36, 0.543, -10.706], [4.36, 4.901, -10.706], [4.376, 7.031, -9.4], [4.368, 2.673, -9.4], [0.003, 1.769, -9.198], [0.004, 6.128, -9.197], [0.0, -0.353, -7.622], [0.0, 4.005, -7.623], [4.358, 0.372, -7.74], [4.358, 4.73, -7.74], [6.537, 8.716, -6.152], [6.537, 4.358, -6.152], [2.179, 0.0, -6.152], [2.179, 4.358, -6.152], [6.537, 6.537, -4.608], [6.537, 2.179, -4.608], [2.179, 6.537, -4.608], [2.179, 2.179, -4.608], [8.716, 6.537, -3.064], [0.0, 2.179, -3.064], [4.358, 6.537, -3.064], [4.358, 2.179, -3.064], [0.0, 0.0, -1.532], [0.0, 4.358, -1.532], [4.358, 0.0, -1.532], [4.358, 4.358, -1.532], [6.537, 8.716, 0.0], [6.537, 4.358, 0.0], [2.179, 0.0, 0.0], [2.179, 4.358, 0.0], [6.537, 6.537, 1.544], [6.537, 2.179, 1.544], [2.179, 6.537, 1.544], [2.179, 2.179, 1.544], [8.716, 6.537, 3.088], [0.0, 2.179, 3.088], [4.358, 6.537, 3.088], [4.358, 2.179, 3.088], [0.0, 0.0, 4.62], [0.0, 4.358, 4.62], [4.358, 0.0, 4.62], [4.358, 4.358, 4.62], [6.537, 8.716, 6.152], [6.537, 4.358, 6.152], [2.179, 0.0, 6.152], [2.179, 4.358, 6.152], [6.537, 6.535, 7.667], [6.537, 2.176, 7.751], [2.179, 6.536, 7.702], [2.179, 2.176, 7.705], [0.036, 2.159, 9.308], [4.321, 2.158, 9.308], [-0.024, 6.526, 9.221], [4.382, 6.525, 9.222], [8.691, -0.055, 10.828], [4.382, -0.055, 10.828], [8.69, 4.376, 10.811], [4.385, 4.374, 10.814], [2.178, -0.642, 12.371], [6.539, 4.444, 12.466], [6.536, 8.547, 12.472], [2.178, 4.97, 12.362], [6.536, 6.49, 14.01], [4.018, 6.49, 14.076], [0.339, 6.49, 14.075], [6.531, 2.132, 14.089], [0.745, 2.125, 14.102], [3.608, 2.125, 14.102], [2.176, 4.285, 15.065], [2.177, 8.689, 15.07], [5.105, 4.276, 15.155], [7.964, 4.275, 15.154], [5.104, 8.696, 15.158], [7.966, 8.696, 15.158], [6.534, 5.602, 16.006], [6.535, 7.372, 16.01], [3.622, 5.639, 16.014], [0.732, 5.639, 16.013], [3.618, 7.329, 16.015], [0.736, 7.329, 16.014], [3.622, 1.275, 16.055], [0.731, 1.275, 16.055], [3.623, 2.982, 16.052], [0.731, 2.982, 16.052], [6.534, 2.971, 16.082], [6.534, 1.284, 16.083], [2.176, 5.199, 17.071], [5.073, 5.194, 17.114], [7.996, 5.194, 17.113], [2.177, 0.82, 17.108], [5.072, 7.778, 17.115], [2.176, 7.772, 17.073], [7.998, 7.776, 17.114], [5.062, 0.833, 17.131], [8.007, 0.834, 17.13], [8.007, 3.421, 17.129], [5.063, 3.422, 17.13], [2.177, 3.436, 17.105], [6.536, 6.485, 18.011], [3.63, 6.484, 18.028], [0.721, 6.484, 18.029], [3.615, 2.128, 18.049], [0.737, 2.128, 18.05], [6.536, 2.128, 18.052], [5.079, 8.663, 19.212], [5.079, 4.308, 19.212], [2.179, 8.664, 19.204], [2.179, 4.308, 19.204], [7.989, 8.662, 19.21], [7.989, 4.307, 19.21], [6.533, 1.243, 20.117], [6.533, 5.606, 20.104], [3.631, 1.244, 20.113], [3.63, 5.606, 20.105], [0.725, 1.243, 20.112], [0.726, 5.605, 20.104], [6.533, 3.012, 20.118], [6.533, 7.365, 20.104], [3.63, 3.011, 20.113], [3.628, 7.366, 20.105], [0.725, 3.012, 20.115], [0.726, 7.366, 20.107], [5.082, 3.43, 21.195], [5.082, 7.785, 21.193], [2.175, 3.428, 21.185], [2.175, 7.78, 21.183], [7.99, 3.426, 21.189], [7.989, 7.781, 21.186], [5.082, 0.823, 21.196], [5.082, 5.185, 21.193], [2.177, 0.827, 21.183], [2.177, 5.19, 21.181], [7.988, 0.828, 21.187], [7.987, 5.19, 21.184], [6.537, 2.127, 22.084], [6.537, 6.486, 22.081], [3.628, 2.127, 22.083], [3.628, 6.485, 22.081], [0.724, 2.123, 22.085], [0.722, 6.481, 22.083]]}}, {"contact_face": "(010)", "contact_strains_percent": [2.4, -3.9], "area_angstrom2": 114.0, "formula": "Al31B100Ga26Ru60Sb49", "electron_barrier_eV": 0.41, "hole_barrier_eV": 0.44, "interface_energy_J_per_m2": 1.24, "rough_electron_barriers_at_the_semiconductors_upper_and_lower_faces_from_the_field_in_its_middle_eV": [0.33, 0.48], "depth_of_the_deepest_atom_whose_bonding_differs_from_the_bulks_angstrom": 4.6, "k_mesh": [4, 2, 1], "largest_force_eV_per_angstrom": 0.107, "relaxation_settled": true, "thickest_mixed_layer_angstrom": 0.0, "contact_atoms": 160, "contact_atoms_over_3.6_angstrom_from_the_semiconductors": 91, "structure_from_the_learned_potential": {"lattice_angstrom": [[-8.716, 0.0, 0.0], [-4.358, -13.075, 0.0], [-0.6, 2.576, 38.449]], "species": ["B", "B", "B", "B", "B", "B", "B", "B", "B", "B", "Ru", "Ru", "Ru", "Ru", "Ru", "Ru", "Ru", "Ru", "Ru", "Ru", "B", "B", "B", "B", "B", "B", "B", "B", "B", "B", "B", "B", "B", "B", "B", "B", "B", "B", "B", "B", "Ru", "Ru", "Ru", "Ru", "Ru", "Ru", "Ru", "Ru", "Ru", "Ru", "Al", "Al", "Al", "Al", "Al", "Al", "Al", "Sb", "Sb", "Sb", "Sb", "Sb", "Sb", "Sb", "Ga", "Ga", "Ga", "Ga", "Ga", "Ga", "Sb", "Sb", "Sb", "Sb", "Sb", "Sb", "Al", "Al", "Al", "Al", "Al", "Al", "Sb", "Sb", "Sb", "Sb", "Sb", "Sb", "Ga", "Ga", "Ga", "Ga", "Ga", "Ga", "Sb", "Sb", "Sb", "Sb", "Sb", "Sb", "Al", "Al", "Al", "Al", "Al", "Al", "Sb", "Sb", "Sb", "Sb", "Sb", "Sb", "Ga", "Ga", "Ga", "Ga", "Ga", "Ga", "Sb", "Sb", "Sb", "Sb", "Sb", "Sb", "Al", "Al", "Al", "Al", "Al", "Al", "Sb", "Sb", "Sb", "Sb", "Sb", "Sb", "Ga", "Ga", "Ga", "Ga", "Ga", "Ga", "Sb", "Sb", "Sb", "Sb", "Sb", "Sb", "Ga", "Ga", "Al", "Al", "Al", "Al", "Al", "Al", "Ru", "Ru", "Ru", "Ru", "Ru", "Ru", "Ru", "Ru", "Ru", "Ru", "B", "B", "B", "B", "B", "B", "B", "B", "B", "B", "B", "B", "B", "B", "B", "B", "B", "B", "B", "B", "Ru", "Ru", "Ru", "Ru", "Ru", "Ru", "Ru", "Ru", "Ru", "Ru", "B", "B", "B", "B", "B", "B", "B", "B", "B", "B", "B", "B", "B", "B", "B", "B", "B", "B", "B", "B", "Ru", "Ru", "Ru", "Ru", "Ru", "Ru", "Ru", "Ru", "Ru", "Ru", "B", "B", "B", "B", "B", "B", "B", "B", "B", "B", "B", "B", "B", "B", "B", "B", "B", "B", "B", "B", "Ru", "Ru", "Ru", "Ru", "Ru", "Ru", "Ru", "Ru", "Ru", "Ru", "B", "B", "B", "B", "B", "B", "B", "B", "B", "B"], "cartesian_positions_angstrom": [[-6.29, -12.836, -15.026], [-1.057, -2.382, -15.019], [-3.236, -8.914, -15.029], [-11.07, -11.532, -15.021], [-8.902, -4.996, -15.018], [-5.85, -1.073, -15.012], [-8.031, -7.616, -15.015], [-4.117, -6.294, -15.005], [-7.149, -10.226, -15.008], [-4.988, -3.692, -14.982], [-2.96, -3.016, -14.123], [-2.086, -5.631, -14.129], [-5.122, -9.544, -14.128], [-4.253, -12.159, -14.116], [-7.737, -1.702, -14.105], [-6.007, -6.919, -14.101], [-9.041, -10.862, -14.108], [-3.821, -0.392, -14.104], [-9.922, -8.257, -14.108], [-6.88, -4.314, -14.055], [-6.258, -12.816, -13.218], [-1.035, -2.369, -13.21], [-11.043, -11.533, -13.21], [-8.901, -4.978, -13.209], [-5.831, -1.073, -13.196], [-3.211, -8.899, -13.211], [-8.014, -7.635, -13.195], [-4.107, -6.266, -13.175], [-7.142, -10.24, -13.17], [-4.957, -3.688, -13.118], [-2.54, -1.402, -12.71], [-3.83, -10.574, -12.71], [-4.718, -7.935, -12.704], [-1.696, -4.041, -12.699], [-9.535, -6.667, -12.701], [-7.347, -0.129, -12.685], [-8.624, -9.334, -12.661], [-7.774, -11.875, -12.661], [-6.472, -2.767, -12.616], [-5.636, -5.296, -12.602], [-6.653, -8.619, -11.916], [-8.471, -3.367, -11.898], [-4.451, -2.056, -11.906], [-0.629, -0.757, -11.89], [-5.75, -11.212, -11.899], [-7.622, -6.04, -11.882], [-2.74, -7.289, -11.89], [-3.618, -4.706, -11.823], [-9.78, -12.552, -11.844], [-10.643, -9.941, -11.857], [-9.055, -8.156, -10.856], [-4.17, -9.151, -10.868], [-5.383, -6.58, -10.851], [-2.167, -2.67, -10.835], [-9.858, -5.337, -10.842], [-6.706, -1.517, -10.812], [-12.079, -11.868, -10.799], [-7.345, -12.769, -10.404], [-9.78, -10.966, -9.4], [-8.785, -2.176, -9.232], [-4.568, -2.4, -9.213], [-3.323, -6.439, -9.23], [-7.776, -6.418, -9.132], [-5.333, -10.832, -9.07], [-8.704, -8.82, -7.868], [-8.719, -4.367, -7.672], [-4.34, -8.61, -7.726], [-4.362, -4.474, -7.657], [-4.366, -0.092, -7.76], [0.008, 0.073, -7.687], [-10.896, -8.716, -6.152], [-2.179, -4.358, -6.152], [-6.537, -8.716, -6.152], [-6.537, -4.358, -6.152], [-6.537, 0.0, -6.152], [-2.179, 0.0, -6.152], [-10.896, -10.896, -4.608], [-2.179, -6.537, -4.608], [-6.537, -10.896, -4.608], [-6.537, -6.537, -4.608], [-6.537, -2.179, -4.608], [-2.179, -2.179, -4.608], [-8.716, -10.896, -3.064], [-8.716, -6.537, -3.064], [-4.358, -10.896, -3.064], [-4.358, -6.537, -3.064], [-4.358, -2.179, -3.064], [-8.716, -2.179, -3.064], [-8.716, -8.716, -1.532], [-8.716, -4.358, -1.532], [-4.358, -8.716, -1.532], [-4.358, -4.358, -1.532], [-4.358, 0.0, -1.532], [0.0, 0.0, -1.532], [-10.896, -8.716, 0.0], [-2.179, -4.358, 0.0], [-6.537, -8.716, 0.0], [-6.537, -4.358, 0.0], [-6.537, 0.0, 0.0], [-2.179, 0.0, 0.0], [-10.896, -10.896, 1.544], [-2.179, -6.537, 1.544], [-6.537, -10.896, 1.544], [-6.537, -6.537, 1.544], [-6.537, -2.179, 1.544], [-2.179, -2.179, 1.544], [-8.716, -10.896, 3.088], [-8.716, -6.537, 3.088], [-4.358, -10.896, 3.088], [-4.358, -6.537, 3.088], [-4.358, -2.179, 3.088], [-8.716, -2.179, 3.088], [-8.716, -8.716, 4.62], [-8.716, -4.358, 4.62], [-4.358, -8.716, 4.62], [-4.358, -4.358, 4.62], [-4.358, 0.0, 4.62], [0.0, 0.0, 4.62], [-10.896, -8.716, 6.152], [-2.179, -4.358, 6.152], [-6.537, -8.716, 6.152], [-6.537, -4.358, 6.152], [-6.537, 0.0, 6.152], [-2.179, 0.0, 6.152], [-10.831, -10.878, 7.621], [-2.136, -6.534, 7.734], [-6.552, -10.91, 7.636], [-6.59, -6.51, 7.706], [-6.506, -2.211, 7.698], [-2.228, -2.184, 7.72], [-4.318, -10.895, 9.085], [-8.703, -10.912, 9.191], [-4.386, -6.464, 9.208], [-8.709, -2.274, 9.208], [-4.391, -2.285, 9.349], [-8.698, -6.447, 9.399], [-8.604, -0.014, 10.522], [-4.531, -8.708, 10.54], [-4.479, -0.019, 10.718], [-8.661, -8.749, 10.741], [-4.307, -4.48, 11.024], [-8.815, -4.232, 11.058], [-6.454, -12.972, 11.814], [-11.059, -8.828, 11.963], [-6.539, -4.202, 12.496], [-2.222, -4.354, 12.792], [-5.899, -8.514, 12.821], [-7.424, -0.24, 12.924], [-9.169, -12.552, 13.145], [-8.456, -9.391, 13.174], [-11.317, -10.522, 14.0], [-6.467, -11.448, 14.024], [-1.398, -1.223, 14.021], [-3.382, -7.526, 14.079], [-5.198, -2.377, 14.123], [-8.217, -6.333, 14.18], [-8.854, -10.924, 15.076], [-2.764, -3.077, 15.073], [-9.687, -8.296, 15.081], [-5.775, -7.02, 15.072], [-10.59, -5.687, 15.086], [-4.898, -9.611, 15.098], [-7.593, -1.743, 15.11], [-6.701, -4.404, 15.13], [-4.106, -12.246, 15.152], [-3.694, -0.474, 15.211], [-9.5, -2.446, 15.858], [-4.691, -3.747, 15.861], [-8.64, -4.972, 15.872], [-3.83, -6.295, 15.872], [-10.781, -11.618, 15.892], [-6.888, -10.238, 15.894], [-7.713, -7.689, 15.888], [-11.665, -8.968, 15.893], [-6.052, -12.885, 15.909], [-5.623, -1.096, 15.915], [-5.342, -5.39, 16.363], [-1.436, -4.077, 16.389], [-8.393, -9.311, 16.404], [-7.113, -0.177, 16.42], [-6.233, -2.781, 16.414], [-9.267, -6.698, 16.409], [-3.59, -10.637, 16.423], [-2.301, -1.493, 16.432], [-4.478, -8.004, 16.424], [-7.54, -11.919, 16.442], [-8.236, -3.451, 17.323], [-10.409, -10.002, 17.338], [-3.447, -4.757, 17.333], [-7.359, -6.07, 17.334], [-9.554, -12.614, 17.357], [-6.497, -8.685, 17.346], [-4.323, -2.153, 17.356], [-2.571, -7.367, 17.346], [-5.623, -11.291, 17.358], [-0.408, -0.846, 17.362], [-5.339, -5.39, 18.222], [-1.42, -4.082, 18.228], [-9.253, -6.697, 18.229], [-8.391, -9.318, 18.234], [-6.215, -2.78, 18.245], [-4.466, -8.008, 18.238], [-3.59, -10.622, 18.246], [-7.091, -0.163, 18.252], [-7.524, -11.924, 18.254], [-2.294, -1.474, 18.253], [-10.803, -11.569, 18.785], [-6.88, -10.252, 18.786], [-11.67, -8.953, 18.776], [-5.577, -1.114, 18.793], [-6.012, -12.876, 18.786], [-8.621, -5.03, 18.772], [-4.705, -3.731, 18.779], [-9.497, -2.425, 18.784], [-7.749, -7.649, 18.776], [-3.826, -6.335, 18.772], [-12.702, -12.2, 19.681], [-8.78, -10.892, 19.678], [-4.852, -9.587, 19.671], [-7.476, -1.743, 19.681], [-3.552, -0.434, 19.683], [-10.518, -5.664, 19.664], [-6.602, -4.358, 19.671], [-2.682, -3.053, 19.675], [-9.647, -8.276, 19.668], [-5.726, -6.97, 19.663], [-10.802, -11.572, 20.575], [-6.878, -10.26, 20.572], [-11.669, -8.953, 20.567], [-5.576, -1.111, 20.579], [-6.008, -12.877, 20.575], [-8.622, -5.031, 20.566], [-4.706, -3.72, 20.57], [-9.498, -2.423, 20.572], [-7.747, -7.644, 20.565], [-3.828, -6.335, 20.563], [-3.609, -10.623, 21.108], [-8.403, -9.312, 21.104], [-4.479, -8.006, 21.099], [-7.1, -0.167, 21.118], [-7.536, -11.931, 21.11], [-1.434, -4.091, 21.106], [-6.231, -2.781, 21.117], [-2.306, -1.476, 21.106], [-9.273, -6.701, 21.103], [-5.356, -5.392, 21.102], [-10.423, -9.994, 21.998], [-6.501, -8.682, 21.995], [-2.579, -7.374, 21.994], [-9.56, -12.613, 22.01], [-5.633, -11.301, 22.001], [-8.251, -3.46, 22.004], [-4.333, -2.145, 22.01], [-0.403, -0.843, 21.999], [-7.375, -6.072, 22.001], [-3.459, -4.757, 21.997], [-3.604, -10.626, 22.895], [-8.399, -9.313, 22.892], [-4.475, -8.009, 22.888], [-7.096, -0.172, 22.913], [-7.534, -11.933, 22.896], [-1.433, -4.093, 22.897], [-6.235, -2.775, 22.912], [-2.3, -1.474, 22.89], [-9.269, -6.712, 22.896], [-5.353, -5.385, 22.892]]}, "structure_relaxed_in_r2scan": {"lattice_angstrom": [[-8.716, 0.0, 0.0], [-4.358, -13.075, 0.0], [-0.575, 2.589, 38.483]], "species": ["B", "B", "B", "B", "B", "B", "B", "B", "B", "B", "Ru", "Ru", "Ru", "Ru", "Ru", "Ru", "Ru", "Ru", "Ru", "Ru", "B", "B", "B", "B", "B", "B", "B", "B", "B", "B", "B", "B", "B", "B", "B", "B", "B", "B", "B", "B", "Ru", "Ru", "Ru", "Ru", "Ru", "Ru", "Ru", "Ru", "Ru", "Ru", "Al", "Al", "Al", "Al", "Al", "Al", "Al", "Sb", "Sb", "Sb", "Sb", "Sb", "Sb", "Sb", "Ga", "Ga", "Ga", "Ga", "Ga", "Ga", "Sb", "Sb", "Sb", "Sb", "Sb", "Sb", "Al", "Al", "Al", "Al", "Al", "Al", "Sb", "Sb", "Sb", "Sb", "Sb", "Sb", "Ga", "Ga", "Ga", "Ga", "Ga", "Ga", "Sb", "Sb", "Sb", "Sb", "Sb", "Sb", "Al", "Al", "Al", "Al", "Al", "Al", "Sb", "Sb", "Sb", "Sb", "Sb", "Sb", "Ga", "Ga", "Ga", "Ga", "Ga", "Ga", "Sb", "Sb", "Sb", "Sb", "Sb", "Sb", "Al", "Al", "Al", "Al", "Al", "Al", "Sb", "Sb", "Sb", "Sb", "Sb", "Sb", "Ga", "Ga", "Ga", "Ga", "Ga", "Ga", "Sb", "Sb", "Sb", "Sb", "Sb", "Sb", "Ga", "Ga", "Al", "Al", "Al", "Al", "Al", "Al", "Ru", "Ru", "Ru", "Ru", "Ru", "Ru", "Ru", "Ru", "Ru", "Ru", "B", "B", "B", "B", "B", "B", "B", "B", "B", "B", "B", "B", "B", "B", "B", "B", "B", "B", "B", "B", "Ru", "Ru", "Ru", "Ru", "Ru", "Ru", "Ru", "Ru", "Ru", "Ru", "B", "B", "B", "B", "B", "B", "B", "B", "B", "B", "B", "B", "B", "B", "B", "B", "B", "B", "B", "B", "Ru", "Ru", "Ru", "Ru", "Ru", "Ru", "Ru", "Ru", "Ru", "Ru", "B", "B", "B", "B", "B", "B", "B", "B", "B", "B", "B", "B", "B", "B", "B", "B", "B", "B", "B", "B", "Ru", "Ru", "Ru", "Ru", "Ru", "Ru", "Ru", "Ru", "Ru", "Ru", "B", "B", "B", "B", "B", "B", "B", "B", "B", "B"], "cartesian_positions_angstrom": [[-6.278, -12.84, -15.035], [-1.05, -2.384, -15.041], [-3.232, -8.919, -15.027], [-11.077, -11.536, -15.037], [-8.889, -5.004, -15.029], [-5.832, -1.081, -15.035], [-8.031, -7.622, -15.025], [-4.116, -6.298, -15.018], [-7.147, -10.231, -15.016], [-4.979, -3.692, -15.007], [-2.942, -3.02, -14.156], [-2.077, -5.639, -14.158], [-5.124, -9.554, -14.144], [-4.25, -12.166, -14.151], [-7.725, -1.71, -14.165], [-6.008, -6.925, -14.135], [-9.041, -10.865, -14.135], [-3.8, -0.4, -14.135], [-9.913, -8.258, -14.121], [-6.858, -4.32, -14.086], [-6.248, -12.83, -13.206], [-1.032, -2.391, -13.229], [-11.072, -11.541, -13.225], [-8.902, -4.992, -13.212], [-5.826, -1.086, -13.223], [-3.226, -8.9, -13.202], [-8.011, -7.628, -13.204], [-4.112, -6.289, -13.187], [-7.153, -10.248, -13.175], [-4.946, -3.684, -13.152], [-2.516, -1.412, -12.731], [-3.84, -10.583, -12.73], [-4.736, -7.928, -12.714], [-1.69, -4.047, -12.733], [-9.532, -6.678, -12.707], [-7.342, -0.143, -12.733], [-8.614, -9.323, -12.683], [-7.77, -11.878, -12.696], [-6.446, -2.783, -12.646], [-5.613, -5.306, -12.627], [-6.632, -8.624, -11.954], [-8.458, -3.366, -11.935], [-4.43, -2.041, -11.903], [-0.546, -0.778, -11.94], [-5.769, -11.219, -11.88], [-7.598, -6.038, -11.904], [-2.742, -7.288, -11.871], [-3.571, -4.688, -11.914], [-9.796, -12.571, -11.885], [-10.62, -9.941, -11.904], [-9.105, -8.132, -10.851], [-4.198, -9.147, -10.882], [-5.433, -6.601, -10.802], [-2.238, -2.77, -10.829], [-9.875, -5.356, -10.862], [-6.773, -1.558, -10.848], [-12.115, -11.912, -10.834], [-7.472, -12.808, -10.433], [-9.812, -10.959, -9.43], [-8.925, -2.17, -9.268], [-4.807, -2.336, -9.174], [-3.378, -6.504, -9.202], [-7.852, -6.376, -9.129], [-5.432, -10.773, -9.081], [-8.706, -8.845, -7.866], [-8.721, -4.319, -7.656], [-4.318, -8.636, -7.731], [-4.342, -4.443, -7.695], [-4.377, -0.083, -7.729], [0.001, 0.114, -7.737], [-10.896, -8.716, -6.152], [-2.179, -4.358, -6.152], [-6.537, -8.716, -6.152], [-6.537, -4.358, -6.152], [-6.537, 0.0, -6.152], [-2.179, 0.0, -6.152], [-10.896, -10.896, -4.608], [-2.179, -6.537, -4.608], [-6.537, -10.896, -4.608], [-6.537, -6.537, -4.608], [-6.537, -2.179, -4.608], [-2.179, -2.179, -4.608], [-8.716, -10.896, -3.064], [-8.716, -6.537, -3.064], [-4.358, -10.896, -3.064], [-4.358, -6.537, -3.064], [-4.358, -2.179, -3.064], [-8.716, -2.179, -3.064], [-8.716, -8.716, -1.532], [-8.716, -4.358, -1.532], [-4.358, -8.716, -1.532], [-4.358, -4.358, -1.532], [-4.358, 0.0, -1.532], [0.0, 0.0, -1.532], [-10.896, -8.716, 0.0], [-2.179, -4.358, 0.0], [-6.537, -8.716, 0.0], [-6.537, -4.358, 0.0], [-6.537, 0.0, 0.0], [-2.179, 0.0, 0.0], [-10.896, -10.896, 1.544], [-2.179, -6.537, 1.544], [-6.537, -10.896, 1.544], [-6.537, -6.537, 1.544], [-6.537, -2.179, 1.544], [-2.179, -2.179, 1.544], [-8.716, -10.896, 3.088], [-8.716, -6.537, 3.088], [-4.358, -10.896, 3.088], [-4.358, -6.537, 3.088], [-4.358, -2.179, 3.088], [-8.716, -2.179, 3.088], [-8.716, -8.716, 4.62], [-8.716, -4.358, 4.62], [-4.358, -8.716, 4.62], [-4.358, -4.358, 4.62], [-4.358, 0.0, 4.62], [0.0, 0.0, 4.62], [-10.896, -8.716, 6.152], [-2.179, -4.358, 6.152], [-6.537, -8.716, 6.152], [-6.537, -4.358, 6.152], [-6.537, 0.0, 6.152], [-2.179, 0.0, 6.152], [-10.884, -10.872, 7.632], [-2.169, -6.539, 7.736], [-6.61, -10.917, 7.624], [-6.629, -6.507, 7.718], [-6.522, -2.215, 7.722], [-2.255, -2.183, 7.735], [-4.398, -10.926, 9.058], [-8.748, -10.91, 9.194], [-4.421, -6.461, 9.204], [-8.742, -2.288, 9.221], [-4.408, -2.282, 9.383], [-8.752, -6.432, 9.414], [-8.603, -0.028, 10.524], [-4.676, -8.73, 10.479], [-4.513, 0.006, 10.746], [-8.789, -8.744, 10.728], [-4.341, -4.491, 11.035], [-8.881, -4.234, 11.093], [-6.465, -12.932, 11.84], [-11.214, -8.919, 11.874], [-6.583, -4.239, 12.51], [-2.295, -4.396, 12.835], [-5.906, -8.509, 12.899], [-7.47, -0.258, 12.95], [-9.216, -12.582, 13.205], [-8.556, -9.317, 13.206], [-11.296, -10.461, 14.04], [-6.436, -11.453, 14.044], [-1.362, -1.224, 14.038], [-3.315, -7.565, 14.062], [-5.166, -2.396, 14.102], [-8.223, -6.375, 14.168], [-8.846, -10.919, 15.086], [-2.746, -3.079, 15.118], [-9.693, -8.287, 15.196], [-5.766, -6.98, 15.09], [-10.59, -5.693, 15.142], [-4.908, -9.613, 15.141], [-7.57, -1.743, 15.128], [-6.684, -4.42, 15.172], [-4.091, -12.232, 15.181], [-3.672, -0.493, 15.217], [-9.465, -2.45, 15.883], [-4.672, -3.739, 15.868], [-8.621, -4.975, 15.895], [-3.817, -6.303, 15.872], [-10.78, -11.61, 15.911], [-6.874, -10.248, 15.915], [-7.695, -7.67, 15.924], [-11.651, -8.949, 15.892], [-6.033, -12.881, 15.924], [-5.592, -1.104, 15.922], [-5.308, -5.38, 16.392], [-1.399, -4.073, 16.412], [-8.346, -9.309, 16.415], [-7.076, -0.171, 16.419], [-6.192, -2.779, 16.417], [-9.22, -6.673, 16.442], [-3.563, -10.611, 16.429], [-2.256, -1.476, 16.431], [-4.446, -7.991, 16.42], [-7.508, -11.923, 16.434], [-8.219, -3.438, 17.348], [-10.385, -9.987, 17.352], [-3.419, -4.76, 17.335], [-7.32, -6.063, 17.363], [-9.531, -12.605, 17.355], [-6.464, -8.679, 17.354], [-4.293, -2.143, 17.37], [-2.549, -7.352, 17.357], [-5.605, -11.286, 17.364], [-0.381, -0.83, 17.369], [-5.31, -5.38, 18.232], [-1.391, -4.08, 18.242], [-9.225, -6.681, 18.249], [-8.359, -9.31, 18.24], [-6.186, -2.776, 18.243], [-4.435, -7.998, 18.238], [-3.563, -10.616, 18.242], [-7.064, -0.157, 18.246], [-7.496, -11.92, 18.251], [-2.264, -1.466, 18.248], [-10.782, -11.569, 18.789], [-6.854, -10.252, 18.792], [-11.646, -8.946, 18.785], [-5.551, -1.109, 18.792], [-5.99, -12.872, 18.793], [-8.598, -5.023, 18.787], [-4.681, -3.727, 18.787], [-9.476, -2.419, 18.79], [-7.722, -7.643, 18.788], [-3.801, -6.326, 18.784], [-12.669, -12.199, 19.697], [-8.748, -10.886, 19.695], [-4.818, -9.582, 19.69], [-7.443, -1.742, 19.693], [-3.518, -0.43, 19.701], [-10.489, -5.665, 19.699], [-6.566, -4.354, 19.702], [-2.649, -3.048, 19.691], [-9.608, -8.268, 19.686], [-5.694, -6.962, 19.677], [-10.771, -11.564, 20.576], [-6.849, -10.251, 20.576], [-11.64, -8.944, 20.572], [-5.547, -1.105, 20.575], [-5.976, -12.868, 20.578], [-8.592, -5.023, 20.576], [-4.672, -3.713, 20.58], [-9.469, -2.416, 20.576], [-7.718, -7.638, 20.577], [-3.804, -6.329, 20.574], [-3.576, -10.616, 21.119], [-8.372, -9.307, 21.123], [-4.45, -7.999, 21.117], [-7.068, -0.163, 21.126], [-7.501, -11.921, 21.124], [-1.402, -4.084, 21.126], [-6.195, -2.772, 21.132], [-2.274, -1.471, 21.119], [-9.245, -6.697, 21.127], [-5.323, -5.389, 21.125], [-10.398, -9.982, 22.007], [-6.476, -8.671, 22.008], [-2.552, -7.364, 22.003], [-9.528, -12.598, 21.999], [-5.603, -11.289, 22.006], [-8.221, -3.449, 22.011], [-4.301, -2.13, 22.014], [-0.376, -0.833, 22.004], [-7.35, -6.063, 22.011], [-3.432, -4.75, 22.011], [-3.571, -10.616, 22.905], [-8.364, -9.306, 22.913], [-4.444, -7.996, 22.906], [-7.05, -0.165, 22.92], [-7.496, -11.923, 22.91], [-1.396, -4.086, 22.916], [-6.194, -2.76, 22.926], [-2.266, -1.468, 22.906], [-9.241, -6.697, 22.92], [-5.322, -5.374, 22.918]]}}], "notes_on_the_results": {"notes": ["at electron barriers under 0.15 eV the Fermi level is inside r²SCAN's own conduction band, whose electrons may hold the barrier up", "the search could add or remove atoms at the chemical potentials given, as if from a reservoir, and the interface energy includes what that gained; had the two crystals been their only source, with pure elements left over or the alloy's proportions shifted, the same cells would give 1.48 J/m², or less if those elements reacted in turn", "along (001) this ordered alloy is a stack of pure planes, and the search tried only three of each face's four endings, so which parent compound's layer meets the contact, and a surplus of up to a plane, may come from that limit or from only a slight preference"]}, "run_times": ["structure search with the learned potential PET-MAD, 4 runs (180 to 266 atoms): 843 to 1,857 s each on 16 vCPUs (AMD EPYC).", "r²SCAN relaxation in our DFT code, 2 runs (180 to 216 atoms): 418 to 695 s each on 16 vCPUs (AMD EPYC).", "r²SCAN single point in our DFT code (216 atoms): 731 s on 60 vCPUs (Intel Xeon).", "r²SCAN relaxation in our DFT code, 2 runs (265 to 266 atoms): 554 to 643 s each on 60 vCPUs (AMD EPYC).", "r²SCAN single point in our DFT code, 2 runs (265 to 266 atoms): 150 to 162 s each on 60 vCPUs (AMD EPYC, Intel Xeon).", "r²SCAN single point in our DFT code (180 atoms): 475 s on 16 vCPUs (Intel Xeon)."]}